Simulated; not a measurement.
{"formula": "Zn(HSO4)2", "space_group": "P2_1/c", "property": "electronic permittivity and Born charges", "method": {"name": "HSE06 perturbation theory, with the ions held, on the structure from r²SCAN", "program": "dft", "known_error": "In our tests of HSE06 on 19 crystals without moments, the electronic permittivity was typically 2% from the measured one, and at worst 35% too low, but no tested crystal was molecular or hydrogen-bonded."}, "notes": ["The indices and the reflectance, at normal incidence, hold well below the gap and above the vibrations, and the polarisability is by Clausius and Mossotti's relation. A single permittivity is a mean over directions, and the single index and the reflectance follow from the mean electronic permittivity. The principal indices are listed lowest first, and the birefringence is their spread.", "Tensors have x along a and y in the plane of a and b, and a Born tensor is that of the atom at its site's listed position, with a row for each direction of the field. An element's sites are numbered in the structure's order.", "The structure's stability wasn't tested in HSE06.", "The remaining notes are on the crystal's structure and ground state.", "The gap in r²SCAN is typically 20 to 30% too narrow, by our tests."], "structure": {"cell": {"a": 4.888, "b": 8.324, "c": 8.061, "beta": 117.83}, "sites": [["Zn", "2a", 0, 0, 0], ["H", "4e", 0.4257, 0.018, 0.6481], ["S", "4e", 0.3296, 0.6785, 0.2778], ["O", "4e", 0.0664, 0.6278, 0.3027], ["O", "4e", 0.3029, 0.6522, 0.7208], ["O", "4e", 0.3175, 0.5869, 0.1063], ["O", "4e", 0.3737, 0.1469, 0.0585]], "relaxed_in": "r²SCAN", "starting_structure": "a calculated one from the Materials Project"}, "values": {"electronic_permittivity": 2.43, "refractive_index": 1.56, "principal_refractive_indices": [1.53, 1.56, 1.586], "birefringence": 0.056, "reflectance_below_the_gap": 0.048, "electronic_polarisability_Å3_per_formula_unit": 11.2, "electronic_permittivity_tensor": [[2.43, 0, 0.02], [0, 2.52, 0], [0.02, 0, 2.34]], "born_charges_e": [{"site": "Zn", "mean": 2.59, "tensor": [[2.76, -0.19, -0.23], [-0.15, 2.56, -0.17], [0.34, 0.16, 2.45]]}, {"site": "H", "mean": 0.72, "tensor": [[0.6, 0.37, 0.21], [0.46, 1.15, 0.39], [0.06, 0.03, 0.4]]}, {"site": "S", "mean": 3.66, "tensor": [[3.72, -0.07, 0.13], [0.01, 3.91, -0.26], [-0.3, -0.45, 3.33]]}, {"site": "O1", "mean": -1.43, "tensor": [[-2.13, -0.49, 0.33], [-0.52, -1.11, 0.23], [0.43, 0.29, -1.06]]}, {"site": "O2", "mean": -1.59, "tensor": [[-0.99, 0.12, -0.16], [0.23, -2.61, -0.45], [-0.04, -0.63, -1.18]]}, {"site": "O3", "mean": -1.22, "tensor": [[-0.99, 0.45, 0.24], [0.48, -1.51, -0.29], [0.29, -0.35, -1.17]]}, {"site": "O4", "mean": -1.42, "tensor": [[-1.59, -0.33, -0.64], [-0.37, -1.12, -0.31], [-0.6, -0.34, -1.55]]}]}, "ground_state": {"method": "r²SCAN", "program": "dft", "energy_above_hull_meV_per_atom": 0, "magnetic_order": "none"}, "run_times": {"this_property": ["HSE06 single point (26 atoms, 12 k-points): 11 s on 16 vCPUs (AMD EPYC).", "HSE06 DFPT permittivity and Born charges with their ground state (26 atoms, 12 k-points, further k-points of its own for the field's response): 67 s on 16 vCPUs (AMD EPYC).", "Together these used 21 vCPU-minutes."]}}